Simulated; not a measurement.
{"formula": "CrNi5", "space_group": "P-62m", "property": "relaxed structure and formation energy", "method": {"name": "r²SCAN", "program": "dft", "known_error": "On magnetic metals in our tests, it missed measured formation enthalpies by 0.08 eV per atom and volumes by 2% on average. Its competing phases and elements may have used any of our builds. Put on one zero, their energies agreed within 0.13 meV per atom in nine of ten, but about one magnetic run in fifty ended in another state."}, "notes": ["A learned potential took the relaxation's first steps, and DFT finished it. No distortion of lower symmetry was looked for, except any that an order of spins or orbitals brings, so the crystal may be unstable against one.", "The hull is built from a list of measured and predicted phases of these elements, in the same method. Most of those were relaxed by a learned potential and then loosely by DFT, which in a few left the potential's cell as it was.", "In our tests the cohesive energies of 22 transition metals missed by 0.4 eV per atom on average, and a compound carries its elements' errors in proportion.", "The states at the Fermi level are averaged over about 0.1 eV.", "A label such as Ni1 counts that element's sites, in the structure's order.", "The formation energy is relative to antiferromagnetic bcc Cr and ferromagnetic fcc Ni.", "r²SCAN puts the magnetic metals Cr, Fe and Co too low in energy beside many of their compounds, so one that has been made can seem unstable, most of all where that element is among its competing phases. In our tests, the formation energies of CoSb, Co₂P, Zr₂Co, HfCo₂, FeGe, FeSi and Cr₃Si lay about 0.1 to 0.2 eV per atom above measured ones, but those of Pt's alloys with Cr or Fe (CrPt₃, FePt, FePt₃ and Fe₃Pt) lay about as far below.", "r²SCAN can give a metal moments that are too large, or that the real one lacks, and can choose the wrong order."], "structure": {"cell": {"a": 4.306, "c": 4.073}, "sites": [["Cr", "1a", 0, 0, 0], ["Ni", "2c", "1/3", "2/3", 0], ["Ni", "3g", 0.3444, 0, 0.5]], "relaxed_in": "r²SCAN", "before_relaxation": {"source": "a calculated one from the Alexandria database", "space_group": "P-62m", "cell": {"a": 4.314, "c": 4.055}, "sites": [["Cr", "1a", 0, 0, 0], ["Ni", "2c", "1/3", "2/3", 0], ["Ni", "3g", 0.3333, 0, 0.5]]}}, "values": {"formation_energy_eV_per_atom": 0.063, "energy_above_hull_meV_per_atom": 63, "cohesive_energy_eV_per_atom": 4.4, "band_gap_eV": 0.0, "states_at_fermi_level_per_eV_per_atom": 0.86, "unenhanced_sommerfeld_coefficient_mJ_per_K2_per_mol_of_atoms": 2.04, "density_g_per_cm3": 8.77, "volume_Å3_per_atom": 10.9, "magnetic_order": "ferromagnetic", "kind_of_order_is_decided_in_this_method": true, "net_moment_μB_per_formula_unit": 5.54, "dimensions_of_bonding": 3, "is_polar": false, "nearest_neighbours_Å": {"Ni–Ni": 2.45, "Cr–Ni": 2.49}, "neighbours": {"Cr": "12 Ni (6 at 2.49 and 6 at 2.52 Å) [anticuboctahedron]", "Ni1": "9 Ni (6 at 2.48 and 3 at 2.49 Å) and 3 Cr at 2.49 Å [anticuboctahedron]", "Ni2": "10 Ni (4 at 2.45, 4 at 2.48 and 2 at 2.57 Å) and 2 Cr at 2.52 Å [anticuboctahedron]"}, "lowest_mixture_of_other_formulas": [{"formula": "Ni", "share_of_atoms": 0.833}, {"formula": "Cr", "share_of_atoms": 0.167}], "energy_above_that_mixture_meV_per_atom": 63}, "notes_on_the_results": {"notes": ["Another structure of this formula, one from Alexandria in space group Cmmm, lies 34 meV per atom below the crystal. That structure has a formation energy of 0.029 eV per atom and 10.8 Å³ per atom, and is listed with 6 atoms in its primitive cell. On its own mesh of k-points, that structure's gap is zero in r²SCAN."]}, "run_times": {"relaxation_and_ground_state": ["The learned potential PET-OMat, first guess at the structure, which DFT may not use (6 atoms): 8 s on 4 vCPUs (Intel Xeon).", "r²SCAN single point, 10 runs: from 9 s (6 atoms, 162 k-points, spin-polarised) to 35 s (6 atoms, 12×12×12 k-mesh, spin-polarised) on 4 vCPUs (AMD EPYC), summing to 3.6 min.", "r²SCAN single point, 9 runs (spin-polarised): from 13 s (12 atoms, 500 k-points, light settings) to 2.5 min (24 atoms, 432 k-points) on 16 vCPUs (AMD EPYC), summing to 6.3 min.", "r²SCAN relaxation (6 atoms, 9×9×9 k-mesh, spin-polarised, 5 steps): 28 s on 4 vCPUs (AMD EPYC).", "r²SCAN relaxation, 3 runs (spin-polarised): from 12 s (12 atoms, 405 k-points, 5 steps) to 1.9 min (24 atoms, 140 k-points, 6 steps) on 16 vCPUs (AMD EPYC), summing to 2.6 min.", "r²SCAN single point with band energies (6 atoms, 12×12×12 k-mesh, bands at 255 k-points, spin-polarised): 19 s on 16 vCPUs (AMD EPYC).", "Together these used 2.7 vCPU-hours."]}}